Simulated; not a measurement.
{"formula": "Cs2IF", "space_group": "P4/nmm", "property": "band gap", "method": {"name": "HSE06, without phonons or spin–orbit coupling, but for the values that name the coupling", "program": "dft"}, "notes": ["The change that spin–orbit coupling makes to the gap is from HSE06 made self-consistent with it."], "structure": {"origin_choice": 2, "cell": {"a": 5.487, "c": 10.773}, "sites": [["Cs", "2a", 0.75, 0.25, 0], ["Cs", "2c", 0.25, 0.25, 0.3421], ["I", "2c", 0.25, 0.25, 0.7067], ["F", "2c", 0.25, 0.25, 0.0894]], "relaxed_in": "r²SCAN+rVV10", "starting_structure": "a calculated one from the Alexandria database"}, "values": {"band_gap_eV": 5.16, "gap_type": "direct", "valence_top_at": "Γ", "conduction_bottom_at": "Γ", "least_direct_gap_eV": 5.16, "band_gap_with_spin_orbit_eV": 4.83, "least_direct_gap_with_spin_orbit_eV": 4.83}, "ground_state": {"method": "r²SCAN+rVV10", "program": "dft", "energy_above_hull_meV_per_atom": 13, "band_gap_eV": 4.6, "band_gap_with_spin_orbit_eV": 4.29, "magnetic_order": "none"}, "notes_on_the_results": {"on_the_method": {"known_error": "In our tests on ten ionic halides to which it gave 4 to 6 eV, HSE06 was 1.1 to 2.6 eV narrower than the measured band gap."}}, "run_times": {"this_property": ["HSE06 single point with band energies (8 atoms, 18 k-points, bands at 4 k-points): 18 s on 16 vCPUs (Intel Xeon).", "HSE06 single point (8 atoms, 18 k-points): 14 s on 16 vCPUs (AMD EPYC).", "HSE06+SOC single point (8 atoms, 18 k-points): 58 s on 16 vCPUs (Intel Xeon).", "Together these used 24 vCPU-minutes."]}}